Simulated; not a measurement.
{"formula": "BiAsTe3", "space_group": "P2_1/m", "property": "lattice thermal conductivity", "of": {"temperature_K": 300}, "method": {"name": "harmonic phonons by finite displacements in r²SCAN+rVV10", "program": "Our DFT code for the forces and phonopy 4.13 for the interpolation, with our own scripts for the force constants and sums", "known_error": "In our tests of r²SCAN, 11 of 136 crystals with a measured structure had an imaginary mode, and in 7 crystals whose lowest mode was at 20i to 73i cm⁻¹, VASP's lay within 9 cm⁻¹ of it."}, "notes": ["Wavevectors q are in the reciprocal axes of the conventional cell.", "The vibrations are calculated without spin–orbit coupling, which can shift them with such heavy atoms.", "The remaining notes are on the crystal's structure and ground state.", "The ground state's two gaps alone don't show whether spin–orbit coupling has inverted the bands.", "Without spin–orbit coupling, the gap in r²SCAN+rVV10 of a compound of Pb, Bi or Po can be far wider than the real one, as it is in PbTe and Bi₂Te₃.", "With spin–orbit coupling a gap in r²SCAN+rVV10 is usually too narrow, unless the bands are inverted, so it needn't be nearer the real one than the gap without."], "caution": "Some of these results are doubtful; see the notes after them.", "structure": {"cell": {"a": 7.166, "b": 4.177, "c": 11.136, "beta": 99.86}, "sites": [["Bi", "2e", 0.1469, 0.25, 0.1446], ["As", "2e", 0.2701, 0.25, 0.4955], ["Te", "2e", 0.5454, 0.25, 0.3511], ["Te", "2e", 0.7371, 0.25, 0.0292], ["Te", "2e", 0.9538, 0.25, 0.6544]], "relaxed_in": "r²SCAN+rVV10", "starting_structure": "a calculated one from the Alexandria database"}, "values": {"conductivity_W_per_m_K": null}, "ground_state": {"method": "r²SCAN+rVV10", "program": "our DFT code", "energy_above_hull_meV_per_atom": 56, "magnetic_order": "none"}, "notes_on_the_results": {"notes": ["No conductivity was calculated, since the Boltzmann equation needs every phonon to be real.", "There are imaginary modes at 2 of the 8 wavevectors that were calculated. The lowest calculated mode is 43i cm⁻¹ at q = (1/2, 0, 1/2). It has 74% of its kinetic energy on As and 26% on Te, and moves the atoms mostly along b. As moves furthest. So the crystal would distort at 0 K, unless zero-point motion prevents it. Heat can make such a structure stable, which harmonic phonons can't show."]}, "run_times": {"this_property": ["Our DFT code, r²SCAN+rVV10 single point, 83 runs: from 16 s (10 atoms, 192 k-points) to 98 s (20 atoms, 96 k-points) on 16 vCPUs (AMD EPYC), summing to 74 min.", "Our DFT code, r²SCAN DFPT permittivity and Born charges with their ground state (10 atoms, 72 k-points, 768-point k-mesh for the density and further k-points of its own for the field's response): 7.6 min on 16 vCPUs (Intel Xeon).", "phonopy, phonon spectrum and thermal properties from given force constants (10 atoms): 3 s on 4 vCPUs (AMD EPYC).", "phonopy, phonon density of states from given force constants (10 atoms): 2 s on 4 vCPUs (AMD EPYC).", "Together these used 22 vCPU-hours."]}}